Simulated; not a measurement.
{"formula": "Tl3Zn2F7", "space_group": "I4/mmm", "property": "effective masses", "method": {"name": "r²SCAN without spin–orbit coupling or phonons, as the bare bands' conductivity masses, averaged over each edge's carriers at 300 K", "program": "The DFT code and BoltzTraP2 26.3.1", "known_error": "Without spin–orbit coupling, masses in compounds of Tl, Pb, Bi, Po or At can be far off, and in our tests on two lead chalcogenides were about four times the measured ones or more."}, "notes": ["A carrier's mass is the harmonic mean over directions.", "The distance to the next band is the least at one k-point, among the states within 0.1 eV of the edge.", "Spin–orbit coupling on its heavy atoms can change the masses markedly.", "Values are capped at 50 mₑ. A heavier mass is only rough, and the interpolation's noise can make it far too light.", "Coordinates of k are in the reciprocal axes of the conventional cell.", "The remaining notes are on the crystal's structure and ground state.", "Without spin–orbit coupling, the gap in r²SCAN of a halide of Tl or Pb is typically about 10% too narrow.", "With spin–orbit coupling a gap in r²SCAN is usually too narrow, so it needn't be nearer the real one than the gap without."], "values": {"electron_mass_mₑ": 0.75, "electron_masses_by_direction_mₑ": {"in the ab plane": 0.56, "along c": 2.6}, "electron_density_of_states_mass_mₑ": 2.3, "effective_density_of_conduction_states_at_300_K_per_cm3": 8.5e+19, "conduction_bottom_at": "near k = (0.47, 0, 0.83)", "distance_to_the_next_conduction_band_eV": 0.05, "hole_mass_mₑ": 2.0, "hole_masses_by_direction_mₑ": {"in the ab plane": 1.4, "along c": "over 50"}, "hole_density_of_states_mass_mₑ": 4.5, "effective_density_of_valence_states_at_300_K_per_cm3": 2.4e+20, "valence_top_at": "near k = (0.47, 0, 0.83)", "distance_to_the_next_valence_band_eV": 0.1}, "structure": {"cell": {"a": 4.109, "c": 22.208}, "sites": [["Tl", "2a", 0, 0, 0], ["Tl", "4e", 0, 0, 0.186], ["Zn", "4e", 0, 0, 0.4071], ["F", "2b", 0, 0, 0.5], ["F", "4e", 0, 0, 0.3175], ["F", "8g", 0, 0.5, 0.0935]], "relaxed_in": "r²SCAN", "starting_structure": "a calculated one, made by putting other elements into a structure from the Materials Project or the Crystallography Open Database and relaxing it with the learned potential PET-OMat"}, "ground_state": {"method": "r²SCAN", "program": "dft", "energy_above_hull_meV_per_atom": 0, "magnetic_order": "none"}, "notes_on_the_results": {"notes": ["Holes, whose edge lies at a point near k = (0.47, 0, 0.83): 1.37 mₑ in the ab plane and 410 along c, with a harmonic mean of 2.05. Their density-of-states mass, with all bands and valleys, is 4.55 mₑ. At the edge's own wavevector, the next band lies 0.14 eV lower. Among the states within 0.1 eV of the edge, that vertical distance falls to about 0.10 eV."]}, "run_times": {"this_property": ["r²SCAN single point with band energies, 2 runs (12 atoms, 49 k-points): 4 s (bands at 2 k-points) and 13 s (bands at 40 k-points) on 4 vCPUs.", "r²SCAN single point with band energies, 5 runs (12 atoms, 49 k-points): from 6 s (bands at 222 k-points) to 10 s (bands at 320 k-points) on 16 vCPUs, summing to 40 s.", "BoltzTraP2, band interpolation and Boltzmann transport (12 atoms, 5 bands, 639 irreducible k-points): 16 s on 4 vCPUs (Intel Xeon).", "Together these used 13 vCPU-minutes."]}}